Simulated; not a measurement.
{"formula": "NaIn(TeO3)2", "space_group": "Pbca", "property": "relaxed structure and ground state", "method": {"name": "PBE", "program": "dft", "in_general": "The crystal is relaxed with density functional theory in a plane-wave PAW code, using PBE, a GGA functional, with spin. DFT starts from a learned potential's guess (PET-MAD or PET-OMat) where that lies near the starting structure, and from the starting structure too where the guess goes far. A few collinear magnetic orders are tried wherever a moment survives, and the relaxation keeps the starting symmetry unless such an order lowers it. All this is at 0 K, for perfectly ordered crystals, without zero-point energy, spin–orbit coupling, a Hubbard U or long-range dispersion forces."}, "structure": {"cell": {"a": 8.409, "b": 13.882, "c": 10.818}, "sites": [["Na", "8c", 0.1057, 0.1424, 0.2694], ["In", "8c", 0.2067, 0.0149, 0.0039], ["Te", "8c", 0.0311, 0.0809, 0.7193], ["Te", "8c", 0.1532, 0.7471, 0.0186], ["O", "8c", 0.0002, 0.5121, 0.6263], ["O", "8c", 0.0922, 0.7322, 0.683], ["O", "8c", 0.1042, 0.5325, 0.1348], ["O", "8c", 0.1615, 0.1691, 0.0499], ["O", "8c", 0.1843, 0.5579, 0.8312], ["O", "8c", 0.2321, 0.1373, 0.4797]], "relaxed_in": "PBE", "starting_structure": "a measured one from the Crystallography Open Database", "before_relaxation": {"space_group": "Pbca", "cell": {"a": 8.265, "b": 13.568, "c": 10.673}, "sites": [["Na", "8c", 0.1225, 0.145, 0.2648], ["In", "8c", 0.2052, 0.013, 0.0023], ["Te", "8c", 0.0307, 0.0799, 0.7187], ["Te", "8c", 0.1513, 0.7446, 0.0192], ["O", "8c", 0.0008, 0.5136, 0.6263], ["O", "8c", 0.1062, 0.7336, 0.6857], ["O", "8c", 0.1076, 0.533, 0.1338], ["O", "8c", 0.1596, 0.1678, 0.0417], ["O", "8c", 0.1824, 0.5548, 0.8313], ["O", "8c", 0.2391, 0.139, 0.4761]]}}, "values": {"volume_Å3_per_atom": 15.79, "density_g_per_cm3": 5.14, "formation_energy_eV_per_atom": -1.299, "band_gap_eV": 3.01, "least_direct_gap_eV": 3.01, "magnetic_order": "none"}, "measured": ["Measured at 298 K: a = 8.265 Å, b = 13.568 Å and c = 10.673 Å (Bae et al., Inorganic Chemistry, 2014; COD 4341254). The relaxed volume is 5.5% larger. In the measured cell, the relaxed fractional coordinates put every atom within 0.16 Å of its measured place."], "notes_on_the_results": {"notes": ["Relaxed NaIn(TeO₃)₂: space group Pbca, 80 atoms in the primitive cell, 15.79 Å³ per atom, 5.14 g/cm³", "Neighbours: Na has 8 O at 2.45 to 3.22 Å. In has 6 O at 2.14 to 2.24 Å [InO₆ octahedron, angles 76 to 103°]. Te1 and Te2 have 3 O at 1.87 to 1.94 Å [TeO₃ trigonal pyramid]. O1 has 1 Te at 1.94 Å, 2 In at 2.22 and 2.24 Å and 1 Na at 2.79 Å. O2 has 1 Te at 1.87 Å and 2 Na at 2.46 and 3.22 Å. O3, O4 and O6 have 1 Te at 1.92 to 1.93 Å, 1 In at 2.14 to 2.23 Å and 1 Na at 2.45 to 2.55 Å. O5 has 1 Te at 1.92 Å, 1 In at 2.17 Å (Te–O–In 134°) and 1 Na at 2.93 Å. The shortest Na–Te distance is 3.31 Å, Na–In 3.48 Å and In–In 3.50 Å.", "Formation energy: −1.299 eV per atom, from bcc Na (space group Im-3m), tetragonal In (space group I4/mmm), trigonal Te (space group P3_121) and O₂ molecules.", "Magnetism: no moments survive from a start with parallel spins.", "Band gap (PBE): 3.01 eV, direct, at Γ."]}, "run_times": {"this_calculation": ["The learned potential PET-MAD, first guess at the structure, which DFT may not use (80 atoms): 17 s on 4 vCPUs (AMD EPYC).", "PBE single point, 2 runs (80 atoms): 29 s (36 k-points) and 42 s (12 k-points, spin-polarised) on 16 vCPUs (AMD EPYC).", "PBE relaxation (80 atoms, 12 k-points, 9 steps): 45 s on 16 vCPUs (AMD EPYC).", "PBE single point with band energies, 2 runs (80 atoms, 12 k-points): 19 s (bands at 5 k-points) and 63 s (bands at 52 k-points) on 16 vCPUs.", "Together these used 54 vCPU-minutes."]}}